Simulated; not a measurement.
{"formula": "CoGaCrO4", "space_group": "P4_122", "property": "refractive index and optical absorption", "method": {"name": "r²SCAN+U by independent particles, moved to HSE06's gap, without excitons, local fields, phonons or spin–orbit coupling", "program": "dft", "known_error": "We have no test on magnets, and in our tests on 54 other crystals with direct gaps over 1.2 eV, it missed the refractive index measured below the gap by 3% on average."}, "notes": ["In a magnet one shift for all transitions is crude, and those within an ion's own shell, which colour many such crystals, are missing.", "The onsets share the error of HSE06's gap. In our tests on 44 magnetic insulators of 3d metals, HSE06 missed the measured gap, mostly an edge of absorption, by 0.7 eV on average, and was usually too wide.", "The remaining notes are on the crystal's structure and ground state.", "In our tests on oxides, the gap in r²SCAN with a U missed measured ones by 0.5 eV on average, and was about as often too wide as too narrow.", "r²SCAN+U can choose the wrong magnetic order, or give one to a crystal that really has none."], "values": {"refractive_index_at_long_wavelengths": 2.02, "electronic_permittivity": 4.08, "refractive_index_at_589_nm": 2.07, "refractive_index_at_589_nm_by_polarisation": {"across c": 2.06, "along c": 2.07}, "birefringence_at_long_wavelengths": 0.005, "birefringence_at_589_nm": 0.007, "abbe_number": 31, "onset_of_direct_absorption_at_1_per_μm_eV": 4.37, "onset_above_band_gap_eV": 0.24, "onset_of_direct_absorption_at_10_per_μm_eV": 4.59, "direct_absorption_at_589_nm_per_μm": 0, "efficiency_of_an_ideal_solar_cell_0.5_μm_thick_by_direct_absorption_percent": 0.0}, "structure": {"cell": {"a": 5.915, "c": 8.361}, "sites": [["Co", "4c", 0.2515, 0.2515, 0.375], ["Ga", "4a", 0, 0.2482, 0], ["Cr", "4b", 0.5, 0.2484, 0], ["O", "8d", 0.0223, 0.2488, 0.7625], ["O", "8d", 0.249, 0.4741, 0.9883]], "relaxed_in": "r²SCAN+U (U = 2.3 eV on Co and 1 eV on Cr)", "starting_structure": "a calculated one from the Open Quantum Materials Database"}, "ground_state": {"method": "r²SCAN+U", "program": "dft", "energy_above_hull_meV_per_atom": 2, "magnetic_order": "ferrimagnetic"}, "notes_on_the_results": {"notes": ["Every transition is moved up by 1.18 eV, which makes the least direct gap 4.26 eV, as in HSE06. The band gap in HSE06 is 4.12 eV, and without phonons nothing is absorbed between the two.", "The transition across r²SCAN+U's least direct gap, at Γ, is weak: its Kane energy 2|p|²/m is 0.06 eV, as a mean over polarisations (0.00 across c and 0.18 along c). The first transition at that point whose mean Kane energy is 1 eV or more lies 0.89 eV higher.", "The polarisations' onsets lie close together: their spread, from where one reaches 1 per μm to where all do, is 0.07 eV.", "Up to 11 eV, the mean ε₂, smoothed by 0.1 eV, has peaks of 2.0 at 5.1 eV and 6.2 at 7.7 eV."]}, "run_times": {"this_property": ["HSE06 single point with band energies (28 atoms, 32 k-points, bands at 2 k-points, spin-polarised): 2.0 min on 16 vCPUs (AMD EPYC).", "r²SCAN+U single point with independent-particle optics (28 atoms, 192 k-points, 48-point k-mesh for the optics, 246 bands, k·p interpolation between the k-points, spin-polarised): 81 s on 16 vCPUs (AMD EPYC).", "r²SCAN+U single point with independent-particle optics (28 atoms, 192 k-points, 1 k-point for the optics, 81 empty bands, spin-polarised): 1.9 min on 16 vCPUs (AMD EPYC).", "Together these used 84 vCPU-minutes."]}}